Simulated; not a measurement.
{"material": "amorphous In₉₁Mg₉ oxide", "family": "amorphous oxide semiconductors", "design": {"base": "In", "second": "Mg", "second_percent": 9, "third": null, "third_percent": 0, "fourth": null, "fourth_percent": 0}, "nominal_atomic_percent": {"In": 37.07, "Mg": 3.67, "O": 59.27}, "method": "One cell of this glass, which learned potentials quenched from the melt and DFT then relaxed. One cell's values scatter about the glass's. Springs kept the hot anions from pairing. So fast a quench leaves more disorder than a real glass has, and the composition may really crystallise or unmix. VASP then calculated the cells in r²SCAN+rVV10 at one k-point, without spin. A cell counts as relaxed if no force is over 0.15 eV/Å. A learned potential proposes how the ions follow a strain or a field, and directions in which it slides are pinned. That can leave one cell's modulus a fifth too high. The moduli are Voigt's averages, an upper bound. Neighbours are counted within 1.32 times the cation's usual distance to its three nearest anions, and their means are over the cations. The mean bond length averages each kind of bond's median. The formation energy is from the elements' crystals and molecules, whose runs had their own cutoff and k-meshes, with no correction. The electrons' responses are plain r²SCAN's. ε∞ is from our DFT code, by perturbation theory on a 3×3×3 mesh, with the cells as VASP had relaxed them. The ions' part of κ is VASP's, with Born charges from a finite field at one k-point. The spectrum is VASP's, of independent electrons on a 3×3×3 mesh, with the empty bands raised by HSE06's shift. Tauc's line is fitted where α is 30,000 to 200,000 per cm, and no gap is given where it ends well below the cells' lowest transitions. The index is at 633 nm, from our DFT code's ε∞, with that spectrum's dispersion.", "check_against_measurements": {"summary": "Against measurements on dense films and bulk glasses of oxides and oxynitrides, this method's mean error, and its root-mean-square error in a change, were: density 1% low and 5% (45 cases); Young's modulus 18% low and 21% (29 cases); index 1% high and 3% (34 cases); dielectric constant κ 3% low and 37% (76 cases); Tauc gap 13% low and 23% (31 cases, and 1 with no value). Over amorphous materials of all sorts, they were 1% high and 2% for 50 bond lengths, and 1% high and 13% for 53 coordination numbers. No formation energy or thermal conductivity was compared. Those cases had ε∞ from VASP's finite field at one k-point, so the index and κ with our DFT code's ε∞ haven't been compared with measurements.", "properties": {"density": {"bar": "met", "least_change_taken_as_resolved": "12%"}, "Young's modulus": {"bar": "missed, with an error in a change of 21% (23% among films), against a bar of 11% and 64% for predicting no change", "least_change_taken_as_resolved": "26%"}, "refractive index": {"bar": "missed, with an error in a change of 4.1% among films, against a bar of 3.5% and 19% for predicting no change", "least_change_taken_as_resolved": "7%"}, "dielectric constant κ": {"bar": "missed, with an error in a change of 37% (45% among films), against a bar of 15% and 90% for predicting no change", "least_change_taken_as_resolved": "57%"}, "mean bond length": {"bar": "missed, with an error in a change of 2.7% among films, against a bar of 2% and 22% for predicting no change", "least_change_taken_as_resolved": "4%"}, "mean coordination number": {"bar": "missed, with an error in a change of 13% (15% among films), against a bar of 10% and 69% for predicting no change", "least_change_taken_as_resolved": "17%"}}}, "atoms_in_the_cell": {"In": 38, "Mg": 4, "O": 61}, "density_g_per_cm3": 6.788, "youngs_modulus_gpa": 125.788, "mean_coordination": 5.667, "mean_bond_length_angstrom": 2.155, "formation_energy_ev_per_atom": -1.876, "static_dielectric_constant": 16.063, "refractive_index": 2.209, "bulk_modulus_gpa": 128.073, "shear_modulus_gpa": 47.066, "electronic_dielectric_constant": 4.529, "hse06_gap_between_levels_at_gamma_ev": 2.01, "failures": [], "structure_from_the_learned_potential": {"cubic_cell_side_angstrom": 11.024, "positions_angstrom": {"In": [[4.759, 7.523, 10.288], [9.233, 5.803, 4.61], [5.824, 1.847, 6.749], [0.007, 0.116, 8.316], [8.893, 0.67, 0.594], [3.8, 4.927, 2.172], [4.318, 5.903, 7.153], [9.813, 8.718, 3.264], [2.66, 2.197, 8.194], [7.516, 9.952, 8.953], [7.495, 5.047, 7.24], [7.19, 6.23, 2.096], [0.513, 2.731, 10.736], [2.206, 8.476, 1.943], [0.758, 0.536, 2.938], [7.725, 6.712, 10.191], [9.374, 10.564, 5.749], [1.34, 8.64, 5.693], [1.403, 5.563, 4.531], [10.937, 5.922, 1.251], [2.323, 2.552, 5.074], [9.504, 7.805, 7.508], [9.808, 3.187, 2.643], [5.687, 4.176, 9.766], [10.487, 2.609, 6.118], [2.328, 10.528, 10.556], [6.961, 8.484, 5.273], [2.719, 4.967, 10.136], [1.612, 7.764, 9.021], [5.313, 0.573, 10.117], [10.856, 4.768, 8.033], [4.308, 10.614, 4.025], [6.811, 2.918, 1.328], [10.104, 8.736, 0.102], [4.374, 9.674, 7.419], [4.209, 7.319, 4.281], [6.606, 9.612, 1.807], [3.778, 1.944, 1.657]], "Mg": [[7.186, 0.937, 3.863], [8.333, 1.845, 8.722], [8.855, 4.036, 10.271], [6.131, 4.084, 4.283]], "O": [[10.201, 4.07, 0.69], [5.205, 2.508, 10.979], [6.966, 10.66, 0.025], [2.423, 3.429, 0.807], [2.798, 9.098, 4.066], [3.933, 0.164, 0.653], [7.99, 4.551, 3.254], [3.977, 4.04, 8.595], [3.014, 8.51, 10.968], [0.558, 9.404, 9.789], [10.763, 5.062, 3.232], [2.738, 4.117, 3.803], [7.191, 4.824, 0.304], [6.113, 6.151, 8.931], [5.73, 0.358, 2.696], [10.998, 2.153, 4.116], [10.742, 1.541, 1.347], [5.587, 8.805, 3.538], [10.747, 9.495, 6.957], [6.934, 3.3, 8.226], [5.769, 4.968, 6.041], [8.805, 8.352, 9.453], [9.349, 4.393, 6.238], [9.062, 6.849, 0.789], [6.399, 7.734, 0.703], [3.68, 0.332, 8.791], [0.159, 7.942, 1.826], [3.824, 2.326, 6.45], [1.087, 6.266, 10.588], [6.82, 2.368, 5.068], [5.173, 3.264, 2.595], [5.136, 7.904, 6.209], [1.377, 10.303, 1.452], [8.043, 10.158, 4.242], [1.134, 1.394, 6.827], [1.033, 4.089, 6.102], [2.389, 9.09, 7.439], [2.79, 6.619, 5.711], [10.961, 7.304, 4.773], [8.183, 6.819, 6.204], [5.505, 9.166, 9.126], [8.912, 5.541, 8.873], [2.793, 1.119, 3.492], [5.197, 10.842, 5.891], [10.98, 10.135, 4.295], [2.659, 6.638, 2.777], [9.325, 1.144, 6.993], [3.372, 6.698, 8.833], [9.293, 0.11, 9.559], [8.01, 9.365, 6.949], [5.43, 5.869, 3.274], [8.215, 1.782, 2.415], [8.191, 7.435, 3.587], [8.966, 9.766, 1.563], [1.288, 1.107, 9.678], [9.995, 3.018, 8.972], [4.39, 5.553, 0.227], [6.598, 0.738, 8.396], [0.275, 6.777, 7.712], [8.016, 2.325, 10.717], [1.416, 3.777, 9.072]]}}, "structure_relaxed_by_dft": {"cubic_cell_side_angstrom": 10.997, "positions_angstrom": {"In": [[4.749, 7.504, 10.265], [9.202, 5.793, 4.597], [5.813, 1.854, 6.736], [0.014, 0.115, 8.298], [8.872, 0.669, 0.592], [3.78, 4.905, 2.166], [4.305, 5.894, 7.129], [9.788, 8.695, 3.256], [2.661, 2.189, 8.173], [7.502, 9.924, 8.929], [7.476, 5.032, 7.219], [7.165, 6.218, 2.092], [0.516, 2.722, 10.714], [2.205, 8.461, 1.946], [0.758, 0.535, 2.931], [7.707, 6.702, 10.169], [9.352, 10.535, 5.734], [1.333, 8.613, 5.684], [1.392, 5.548, 4.53], [10.916, 5.909, 1.252], [2.301, 2.534, 5.063], [9.478, 7.777, 7.488], [9.78, 3.18, 2.636], [5.675, 4.163, 9.743], [10.45, 2.602, 6.112], [2.329, 10.499, 10.528], [6.933, 8.468, 5.26], [2.713, 4.954, 10.111], [1.612, 7.751, 8.99], [5.306, 0.577, 10.095], [10.845, 4.765, 8.007], [4.299, 10.591, 4.017], [6.796, 2.92, 1.339], [10.092, 8.716, 0.101], [4.373, 9.657, 7.398], [4.191, 7.3, 4.269], [6.596, 9.592, 1.803], [3.783, 1.917, 1.669]], "Mg": [[7.17, 0.938, 3.857], [8.316, 1.836, 8.694], [8.835, 4.027, 10.235], [6.109, 4.078, 4.269]], "O": [[10.173, 4.064, 0.685], [5.185, 2.5, 10.961], [6.955, 10.632, 0.022], [2.417, 3.416, 0.817], [2.782, 9.079, 4.058], [3.936, 0.137, 0.661], [7.966, 4.532, 3.234], [3.972, 4.017, 8.565], [3.008, 8.481, 10.947], [0.56, 9.389, 9.756], [10.734, 5.044, 3.228], [2.725, 4.101, 3.804], [7.173, 4.815, 0.296], [6.105, 6.139, 8.891], [5.713, 0.379, 2.683], [10.968, 2.147, 4.111], [10.718, 1.54, 1.346], [5.561, 8.784, 3.512], [10.72, 9.468, 6.943], [6.925, 3.289, 8.21], [5.746, 4.942, 6.023], [8.794, 8.331, 9.433], [9.323, 4.383, 6.215], [9.036, 6.831, 0.802], [6.379, 7.721, 0.703], [3.678, 0.334, 8.765], [0.167, 7.923, 1.824], [3.813, 2.304, 6.421], [1.063, 6.251, 10.537], [6.812, 2.375, 5.055], [5.155, 3.256, 2.602], [5.117, 7.879, 6.195], [1.369, 10.281, 1.44], [8.017, 10.133, 4.221], [1.125, 1.379, 6.81], [1.03, 4.088, 6.112], [2.385, 9.082, 7.42], [2.766, 6.613, 5.706], [10.911, 7.29, 4.764], [8.146, 6.801, 6.188], [5.495, 9.136, 9.104], [8.904, 5.542, 8.844], [2.785, 1.108, 3.486], [5.215, 10.81, 5.868], [10.955, 10.113, 4.286], [2.638, 6.61, 2.772], [9.28, 1.143, 6.969], [3.364, 6.676, 8.812], [9.278, 0.108, 9.532], [7.986, 9.341, 6.928], [5.412, 5.853, 3.267], [8.201, 1.77, 2.413], [8.158, 7.419, 3.577], [8.944, 9.738, 1.556], [1.297, 1.108, 9.66], [9.971, 3.008, 8.936], [4.384, 5.542, 0.228], [6.585, 0.736, 8.371], [0.289, 6.771, 7.669], [7.99, 2.321, 10.688], [1.415, 3.768, 9.051]]}}, "run_times": ["r²SCAN response to a field in our DFT code, 4 runs (98 to 103 atoms): 27 to 35 s each on one H100."]}